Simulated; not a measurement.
{"formula": "La2S3", "space_group": "Pnma", "property": "point defect", "of": {"defect": "P on S's site", "site": ["S", "4c", 0.1462, 0.25, 0.7802]}, "method": {"name": "HSE06 supercell at one k-point, with the atoms held where r²SCAN+rVV10 left them after a search in PBEsol, and corrected for its size", "program": "VASP 6.6.1, with our DFT code for the band gap and the permittivities, and pydefect 0.10.1 for the correction"}, "notes": ["Charges from +3 to −1 were calculated, in a supercell of 80 atoms whose images lie 11.2 Å apart. There, at one mean-value k-point, away from Γ, VASP relaxed 18 defect structures with PBEsol, and then, with r²SCAN+rVV10, the best at each charge that the defect held. A relaxation stops, often at its first step in the second functional, once it is predicted to gain under 4 meV more in the first or 8 meV in the second, and that gain is counted. One that runs out of steps may have up to 50 meV left. The size correction (after Kumagai and Oba) uses a static permittivity of 18 to 20 by axis. Of three sites it is on the one that is lowest at a charge of −1, by 0.10 and 0.22 eV in PBEsol. Its other charges were started only there, and on another site its levels may differ.", "VASP then ran HSE06 on six of the defect's structures and on the perfect cell, with the atoms held. Those are the states that were stable in r²SCAN or might become so, and the hybrid hasn't tested any other charge. The valence-band top is the perfect cell's highest level, moved by r²SCAN's step from its k-point to the true top, and the gap of 1.7 eV is HSE06's by our DFT code.", "Only the nearest neighbours are listed, so longer bonds may be left out.", "The remaining notes are on the crystal's structure and ground state.", "The gap in r²SCAN+rVV10 is typically 20 to 30% too narrow, by our tests."], "caution": "Some of these results are doubtful; see the notes after them.", "values": {"host_band_gap_eV": 1.73, "stable_charges": null, "transition_levels": [{"charges": "+3/+1", "above_valence_band_eV": 0.59, "below_conduction_band_eV": 1.14}, {"charges": "+1/-1", "above_valence_band_eV": null, "below_conduction_band_eV": null}]}, "structure": {"cell": {"a": 7.587, "b": 4.15, "c": 15.844}, "sites": [["La", "4c", 0.145, 0.25, 0.2045], ["La", "4c", 0.2645, 0.25, 0.9558], ["S", "4c", 0.0103, 0.25, 0.3903], ["S", "4c", 0.1462, 0.25, 0.7802], ["S", "4c", 0.3714, 0.25, 0.567]], "relaxed_in": "r²SCAN+rVV10", "starting_structure": "a measured one from the Crystallography Open Database"}, "ground_state": {"method": "r²SCAN+rVV10", "program": "our DFT code", "energy_above_hull_meV_per_atom": 0, "magnetic_order": "none"}, "notes_on_the_results": {"notes": ["As the Fermi level rises through the gap, the defect's charge seems to go from +3 to +1, then −1. (+3/+1) lies 0.59 eV above the valence-band top and 1.14 eV below the conduction-band bottom. It takes more than one electron at once (negative U), and there the charge +2 lies 0.40 eV higher. (+1/−1) isn't settled: at a charge of 0, the study in r²SCAN, with self-interaction taken out, traps its electron, and the hybrid binds it less than that study does, and by under 0.6 eV if at all, on a structure from that study. Whatever that state's energy, the charges +1 and −1 cross 1.41 eV above the valence-band top and 0.32 eV below the conduction-band bottom, so the donor level is at least that deep. The charge of −1 may not be stable at all, since the state at a charge of 0 may lie lower.", "Counting from the valence-band top, the study from r²SCAN+rVV10's energies, in the same gap, has (+3/+1) at 0.48 eV; (+1/−1) at 1.29 eV.", "At a charge of −1, it has 5 La at 2.85 to 2.99 Å and 1 S at 3.20 Å, where S had 5 La at 2.87 to 3.04 Å and 1 S at 3.20 Å. At a charge of +1, it has 1 S at 2.18 Å and 3 La at 2.96 to 2.99 Å, where S had 5 La at 2.87 to 3.04 Å and 1 S at 3.20 Å (of which 2 La are now 3.15 Å away), and lies 0.4 Å off the site. At a charge of +3, it has 2 S at 2.12 Å and 2 La at 3.15 Å, where S had 5 La at 2.87 to 3.04 Å and 1 S at 3.20 Å (of which 3 La are now 3.17 to 4.54 Å away and 1 S is now 3.78 Å away), and lies 1.4 Å off the site.", "Much of the conduction-band bottom lies on La, whose 4f levels r²SCAN+rVV10 misplaces, so the defect's levels are less sure than usual.", "These further numbers aren't settled. A state at a charge of 0 isn't counted, since a carrier is bound less than in r²SCAN with its self-interaction taken out. If it is counted, then by HSE06's own states, at +3, +2, +1, 0 and −1, the metastable (+1/0) lies 0.12 eV below the conduction-band bottom.", "The remaining notes are on the crystal's structure and ground state.", "Learned potentials relaxed some other structures of this formula and put them higher, and DFT didn't calculate them, so one may still be lower."], "on_the_method": {"known_error": "Only two deep acceptors' levels were checked, which were 0.06 and 0.13 eV deeper than measured."}}, "run_times": {"this_property": ["Our DFT code, r²SCAN single point, 2 runs (20 atoms): 29 s (24 k-points) and 52 s (80 k-points) on 4 vCPUs (AMD EPYC).", "Our DFT code, r²SCAN single point with band energies (20 atoms, 24 k-points, bands at 44 k-points): 15 s on 16 vCPUs (AMD EPYC).", "Our DFT code, r²SCAN single point with band energies (20 atoms, 24 k-points, bands at 4 k-points): 21 s on 4 vCPUs (AMD EPYC).", "Our DFT code, HSE06 single point with band energies (20 atoms, 30 k-points, bands at 1 k-point): 2.1 min on 32 vCPUs (AMD EPYC).", "Our DFT code, r²SCAN single point with band energies (20 atoms, 40 k-points, bands at 4 k-points): 22 s on 4 vCPUs (AMD EPYC).", "Our DFT code, r²SCAN DFPT Γ-point phonons, permittivity and Born charges with their ground state (20 atoms, 40 k-points, further k-points of its own for the field's response): 1.7 min on 16 vCPUs (AMD EPYC).", "pydefect, finite-size charge corrections, 28 runs: 2 to 4 s each on 4 vCPUs, summing to 70 s.", "Its runs, timed or not, include those on the perfect crystal, and the semilocal search for the defect's structures."]}}